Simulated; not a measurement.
{"formula": "LaRhZn3", "space_group": "P2_1/m", "property": "plasma frequency and Fermi velocity", "method": {"name": "r²SCAN", "program": "The DFT code and BoltzTraP2 26.3.1", "known_error": "In our tests on 28 metals, its plasma frequencies missed the measured ones by 13% in the median and were mostly too high, most of all in the magnets Fe and FeSn, at 1.7 and 2.6 times the measured."}, "notes": ["BoltzTraP2 interpolated the bands from 2353 irreducible k-points. The sums over the Fermi surface are at 300 K, without spin–orbit coupling. The plasma frequency is Drude's, unscreened. All electrons are taken to have one mean free path λ, which isn't calculated. Correlations that make electrons heavier are left out."], "structure": {"cell": {"a": 5.463, "b": 5.426, "c": 6.154, "beta": 92.59}, "sites": [["La", "2e", 0.1488, 0.25, 0.1911], ["Rh", "2e", 0.8939, 0.25, 0.6374], ["Zn", "2e", 0.6172, 0.25, 0.955], ["Zn", "4f", 0.3311, 0.0147, 0.6659]], "relaxed_in": "r²SCAN", "starting_structure": "a calculated one from the Alexandria database"}, "values": {"plasma_frequency_eV": 3.86, "rms_fermi_velocity_1e5_m_per_s": 4.73, "resistivity_times_mean_free_path_1e-16_ohm_m2": 16.6, "lowest_plasma_frequency_eV": 3.05, "highest_plasma_frequency_eV": 4.86, "resistivity_times_mean_free_path_along_best_axis_1e-16_ohm_m2": 11.2, "resistivity_times_mean_free_path_along_worst_axis_1e-16_ohm_m2": 24.3}, "ground_state": {"method": "r²SCAN", "program": "dft", "energy_above_hull_meV_per_atom": 91, "magnetic_order": "none"}, "notes_on_the_results": {"notes": ["The plasma frequency is 4.86 eV along b, 3.45 along c and 3.05 normal to the bc plane, with a root mean square of 3.86. On their own k-mesh, these sums have 0.47 states per eV and atom at the Fermi level.", "The resistivity times λ is 11.2 × 10⁻¹⁶ Ω m² along b, 19.7 at 4° from the normal to the ab plane and 24.3 at 4° from a, with a harmonic mean of 16.6."]}, "run_times": {"this_property": ["r²SCAN single point with band energies, 8 runs (10 atoms, 250 k-points): from 17 s (bands at 126 k-points) to 51 s (bands at 1,176 k-points) on 16 vCPUs (Intel Xeon), summing to 4.1 min.", "BoltzTraP2, band interpolation and Boltzmann transport, 4 runs (10 atoms, 4 bands): from 3 s (126 irreducible k-points) to 27 s (2,353 irreducible k-points) on 4 vCPUs (AMD EPYC), summing to 37 s.", "Together these used 68 vCPU-minutes."]}}